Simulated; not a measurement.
{"formula": "Nb2Rh4Zn3", "space_group": "C2/m", "property": "vacancy", "of": {"defect": "Zn vacancy", "site": ["Zn", "4i", 0.3433, 0, 0.4435], "charge": 0}, "method": {"name": "r²SCAN supercell, relaxed in a fixed cell", "program": "dft", "known_error": "In 25 pure metals the vacancy's energy was 0.3 eV from the measured one on average and up to 1.1 eV off; no alloy or metallic compound was checked, and of magnetic compounds only two oxides, whose O vacancies were 0.3 and 0.9 eV too high."}, "notes": ["It is in a supercell of 72 atoms that repeats every 10.3 Å.", "In the compound the chemical potential of Zn is at most its element's, and wherever it is lower, the vacancy costs less by as much.", "An element's sites are numbered in the order in which the structure lists them."], "values": {"formation_energy_with_its_atom_put_in_its_element_eV": 1.83, "the_same_with_no_atom_moved_eV": 2.08, "element_as": "hcp Zn (space group P6_3/mmc)", "change_of_net_moment_muB": 0.0}, "structure": {"cell": {"a": 8.266, "b": 3.946, "c": 8.19, "beta": 102.52}, "sites": [["Nb", "4i", 0.3277, 0, 0.7803], ["Rh", "4i", 0.0126, 0, 0.332], ["Rh", "4i", 0.3378, 0, 0.1094], ["Zn", "2a", 0, 0, 0], ["Zn", "4i", 0.3433, 0, 0.4435]], "relaxed_in": "r²SCAN", "starting_structure": "a calculated one from the Alexandria database"}, "ground_state": {"method": "r²SCAN", "program": "dft", "energy_above_hull_meV_per_atom": 55, "magnetic_order": "none"}, "notes_on_the_results": {"notes": ["Of the sites that DFT relaxed, the cheapest is Zn2.", "Relaxing moves the nearest atoms: 3 Zn by between 0.27 Å inwards and 0.02 Å outwards; 6 Rh by under 0.01 Å on average; 3 Nb by 0.11 Å inwards on average.", "A learned potential (PET-OMat) gave DFT its first guesses, and found no other low minimum by pushing the atoms around this vacancy. Also relaxed: Zn1, 0.27 eV higher (its largest move is Nb's 0.15 Å). That comparison is only on the relaxation's coarser k-points."]}, "run_times": {"this_property": ["The learned potential PET-OMat, relaxations of a supercell with a vacancy (71 atoms, 2 defect positions): 50 s on 16 vCPUs (AMD EPYC).", "r²SCAN relaxation in a fixed cell, 3 runs (24 k-points): from 51 s (71 atoms, 5 steps) to 2.9 min (72 atoms, 4 steps) on 16 vCPUs, summing to 6.0 min.", "r²SCAN single point, 8 runs: from 11 s (9 atoms, 1,152 k-points) to 5.7 min (71 atoms, 144 k-points) on 16 vCPUs, summing to 16 min.", "r²SCAN single point (9 atoms, 192 k-points): 39 s on 4 vCPUs (Intel Xeon).", "Together these used 6.1 vCPU-hours.", "Its runs, timed or not, include those on the perfect crystal, but not any shared ones behind its element's energy."]}}